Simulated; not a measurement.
{"formula": "In7Bi3", "space_group": "Cmmm", "property": "optical response and colour of a metal", "method": {"name": "r²SCAN+rVV10", "program": "dft", "known_error": "In our tests on 21 metals, its reflectance near 633 nm missed the measured one by 4 percentage points in the median, but by 19 to 28 in copper, TiN and AuAl₂, and in an earlier test by 38 in VN."}, "notes": ["The spectrum is that of independent particles, without local fields or spin–orbit coupling. The free electrons' damping isn't calculated, but taken as 0.1 eV. The transitions between bands are smeared by 0.1 eV, and their lifetimes, which would smooth peaks and dips, are left out.", "A reflectance is a flat surface's at normal incidence, and the colour is that of its mirror reflection in daylight. They and ε are means over polarisations. The film is free-standing and has that mean ε, and the sunlight is AM1.5G. The sphere is far smaller than the wavelength, and a value for a range is a mean over photon energy.", "The lowest plasmon is taken as the first energy at which ε₁ rises through zero with an ε₂ under 2, or under 5 if that zero is sharp. The strongest peak of energy loss can lie far higher. Over 8 eV ε₁ often grazes zero, so the plasmon can be many eV wide, and another zero could have counted. Its energy hasn't been tested against measurement."], "structure": {"cell": {"a": 4.835, "b": 17.602, "c": 6.633}, "sites": [["In", "2a", 0, 0, 0], ["In", "4j", 0, 0.1941, 0.5], ["In", "8n", 0, 0.4037, 0.2525], ["Bi", "2d", 0, 0, 0.5], ["Bi", "4i", 0, 0.1892, 0]], "relaxed_in": "r²SCAN+rVV10", "starting_structure": "a calculated one from the Alexandria database"}, "values": {"unscreened_plasma_energy_of_free_electrons_eV": 6.2, "least_unscreened_plasma_energy_over_polarisations_eV": 5.38, "polarisation_of_plasmon_and_onset": "along a", "lowest_plasmon_eV": 11.51, "interband_onset_eV": null, "reflectance_percent": {"450 nm": 77, "550 nm": 82, "633 nm": 84, "650 nm": 84}, "permittivity_at_633_nm": {"ε1": -32, "ε2": 20}, "interband_ε2": {"0.5 eV": 213, "0.75 eV": 113, "1 eV": 74, "1.25 eV": 52, "1.5 eV": 37, "2 eV": 18, "3 eV": 10, "5 eV": 2.2}, "plasmonic_quality_−ε1/ε2_at_633_nm": 1.6, "colour_CIELAB": {"L*": 92, "a*": 0, "b*": 3, "C*": 3}, "sunlight_absorbed_by_an_opaque_piece_percent": 16, "daylight_through_a_10_nm_film_percent": 16, "width_of_hyperbolic_range_eV": 0.0, "absorption_of_a_small_sphere_in_water_um2_per_um3": {"400 to 700 nm": 7.9, "700 to 1350 nm": 1.4}, "mean_interband_ε2_from_800_to_2500_nm": 86}, "ground_state": {"method": "r²SCAN+rVV10", "program": "dft", "energy_above_hull_meV_per_atom": 64, "magnetic_order": "none"}, "notes_on_the_results": {"notes": ["The free electrons' plasma energy is 6.20 eV (7.0 along a, 5.4 along b and 6.2 along c). The plasmon is given for light polarised along a, where the crystal conducts best. With the transitions between bands, the lowest plasmon lies at 11.51 eV, where that polarisation's ε₁ rises through zero and ε₂, with the free electrons' part, is 0.28.", "For light polarised along a, the ε₂ of the transitions between bands is already over 1 at 0.3 eV, the lowest energy that is looked at, so no onset is given. A clear window, in which it stays under 1 just above the plasmon, is looked for only where the plasmon lies under 5 eV.", "At 633 nm, depending on the polarisation, it reflects 87% along a, 81% along b and 84% along c, a contrast of 6 points.", "The absorption of a small sphere of it in water has no strong, clear peak between 0.5 and 5 eV, but rises to 78 μm² per μm³ by 5 eV. The sphere's plasmon needs ε₁ near −3.5 and a small ε₂.", "The remaining notes are on the crystal's structure and ground state.", "The crystal's relaxation began in space group C2/m with 10 atoms in the primitive cell, and ended within 0.03 Å of the higher symmetry of space group Cmmm."]}, "run_times": {"this_property": ["r²SCAN+rVV10 single point with independent-particle optics (10 atoms, 216 k-points, 108-point k-mesh for the optics, 147 bands, k·p interpolation between the k-points): 44 s on 16 vCPUs (AMD EPYC)."]}}